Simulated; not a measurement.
{"formula": "KY2AuTe4", "space_group": "Cmcm", "property": "electric field gradients and quadrupole couplings", "method": {"name": "r²SCAN+rVV10", "program": "dft", "known_error": "These runs use's own PAW data, which differ from the ground state's."}, "notes": ["The gradients are for atoms at rest. Vzz is the tensor's principal value of largest size. A coupling is the size of eQVzz/h, for the isotope's tabulated quadrupole moment Q (Stone, IAEA, INDC(NDS)-0833, 2021). A site's number counts its element's sites in the structure's order.", "Spin–orbit coupling is left out, which can move the gradients at and beside Au and Te. In our tests it moved some heavy elements' by next to nothing, and Bi's in Bi₂Se₃ by over half.", "The remaining notes are on the crystal's structure and ground state.", "Without spin–orbit coupling, a narrow gap in r²SCAN+rVV10 of a compound of Sb, Te, Hg or Tl can be too wide as well as too narrow.", "With spin–orbit coupling a gap in r²SCAN+rVV10 is usually too narrow, so it needn't be nearer the real one than the gap without."], "caution": "Some of these results are doubtful; see the notes after them.", "structure": {"cell": {"a": 4.392, "b": 14.817, "c": 15.521}, "sites": [["K", "4c", 0, 0.1283, 0.25], ["Y", "8f", 0, 0.3679, 0.0715], ["Au", "4c", 0, 0.8465, 0.25], ["Te", "4a", 0, 0, 0], ["Te", "4c", 0, 0.4555, 0.25], ["Te", "8f", 0, 0.2701, 0.6087]], "relaxed_in": "r²SCAN+rVV10", "starting_structure": "a calculated one from the Alexandria database"}, "values": {"sites": {"K": {"Vzz_1e21_V_per_m2": -0.59, "asymmetry": 0.1, "isotope": "39K", "quadrupole_coupling_size_MHz": 0.856, "highest_NQR_line_MHz": 0.429}, "Y": {"Vzz_1e21_V_per_m2": 1.55, "asymmetry": 0.13}, "Au": {"Vzz_1e21_V_per_m2": 9.12, "asymmetry": 0.97, "isotope": "197Au", "quadrupole_coupling_size_MHz": 121, "highest_NQR_line_MHz": 69.2}, "Te1": {"Vzz_1e21_V_per_m2": -11.5, "asymmetry": 0.33}, "Te2": {"Vzz_1e21_V_per_m2": -20.1, "asymmetry": 0.95}, "Te3": {"Vzz_1e21_V_per_m2": 23.7, "asymmetry": 0.08}}}, "ground_state": {"method": "r²SCAN+rVV10", "program": "dft", "energy_above_hull_meV_per_atom": 43, "magnetic_order": "none"}, "notes_on_the_results": {"notes": ["By Löwdin's projections in the DFT code, Au's d orbitals hold 9.77 electrons, and dxy + dx²−y² − (dxz + dyz)/2 − dz² is +0.02, with z along the axis of Vzz. These counts move charge from anions to cations, so they compare only between sites with like neighbours, and to about 0.03 electron. A positive imbalance makes Vzz more positive, but uneven p orbitals, which aren't counted, often outweigh it.", "The gradient at Au is less sure than the known error says. Those of linear gold(I) were 11 to 38% too small, and those of square-planar gold(III) up to 1.9 mm/s off, most of all where the measured one is near zero.", "Where the asymmetry is near 1, Vzz's sign and axis say little."]}, "run_times": {"this_property": ["r²SCAN+rVV10 single point with electric field gradients (16 atoms, 80 k-points): 24 s on 4 vCPUs (Intel Xeon).", "r²SCAN+rVV10 single point (16 atoms, 80 k-points): 9 s on 16 vCPUs (AMD EPYC).", "Together these used 4.0 vCPU-minutes."]}}